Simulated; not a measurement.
{"formula": "Mn2HfSe4", "space_group": "P4_122", "property": "magnetic ordering temperature, exchange couplings and magnons", "method": {"name": "r²SCAN linear response, with a classical Monte Carlo", "program": "The DFT code and UppASD 6.0.2"}, "notes": ["The spins are turned slightly, with all the electrons free to relax, and the energy is mapped on E = −Σ J e·e over pairs of unit vectors, so a positive J favours parallel spins.", "The Curie–Weiss temperature is much rougher than an ordering temperature, and can have the wrong sign where couplings compete.", "A coupling's neighbours are the number of such pairs that an atom of its first site has, on average.", "With the same couplings, quantum spins S would have mean-field and Curie–Weiss temperatures (S + 1)/S times as large as these classical ones.", "An element's sites are numbered as they come in the structure.", "The values leave out spin–orbit coupling.", "The remaining notes are on the crystal's structure and ground state.", "r²SCAN can choose the wrong magnetic order, or give one to a crystal that really has none."], "caution": "Some of these results are doubtful; see the notes after them.", "values": {"curie_temperature_K": 136, "mean_field_temperature_K": 225, "curie_weiss_temperature_K": -334, "model_keeps_the_order": true, "magnon_bandwidth_meV": 26, "mean_spins_with_what_they_induce_μB": {"Mn1": 4.9, "Mn2": 4.9}, "chief_couplings": [{"pair": "Mn1–Mn1", "distance_Å": 3.88, "neighbours": 2, "spins": "parallel", "J_meV": -4.6}, {"pair": "Mn1–Mn1", "distance_Å": 7.83, "neighbours": 2, "spins": "parallel", "J_meV": -1.7}, {"pair": "Mn1–Mn1", "distance_Å": 7.83, "neighbours": 2, "spins": "parallel", "J_meV": -0.3}, {"pair": "Mn1–Mn2", "distance_Å": 4.56, "neighbours": 4, "spins": "opposed", "J_meV": -11.8}, {"pair": "Mn1–Mn2", "distance_Å": 4.6, "neighbours": 2, "spins": "opposed", "J_meV": -11.4}, {"pair": "Mn2–Mn2", "distance_Å": 7.8, "neighbours": 4, "spins": "parallel", "J_meV": -0.9}, {"pair": "Mn2–Mn2", "distance_Å": 7.82, "neighbours": 2, "spins": "parallel", "J_meV": -1.3}, {"pair": "Mn2–Mn2", "distance_Å": 7.82, "neighbours": 4, "spins": "parallel", "J_meV": -0.7}]}, "structure": {"cell": {"a": 7.827, "c": 10.983}, "sites": [["Mn", "4a", 0, 0.2482, 0], ["Mn", "4c", 0.249, 0.249, 0.375], ["Hf", "4b", 0.5, 0.2378, 0], ["Se", "8d", 0.014, 0.2507, 0.7546], ["Se", "8d", 0.255, 0.4861, 0.9931]], "relaxed_in": "r²SCAN", "starting_structure": "a calculated one from the Alexandria database"}, "ground_state": {"method": "r²SCAN", "program": "dft", "energy_above_hull_meV_per_atom": 42, "magnetic_order": "ferrimagnetic"}, "notes_on_the_results": {"notes": ["In this calculation it is an insulator, with a gap of 0.45 eV. That is judged on a k-mesh, between whose points so narrow a gap may close.", "All of one atom's couplings add up to: Mn1 +58.0, Mn2 +58.1 meV. In such a sum each counts as positive where it favours this order. The model fades them out between 7 and 14 Å, and each sum is of the faded ones, though the chief couplings are given whole. In the model, parallel spins lie 72 meV per spin above this order, with the structure held.", "In the model this order is stable against every small turn, so no spiral, canting or other order lies lower.", "The magnons are from linear spin-wave theory without anisotropy, and long waves travel at 9.6 km/s in the fastest direction and 7.0 in the slowest.", "The response is on a k-mesh of 75 points, with a smearing of 0.05 eV.", "For Cr, Mn, Fe and Ni, r²SCAN's couplings are usually too strong (judging by Alaei et al., arXiv:2504.15764). Classical spins order too low, which partly hides that in the temperature.", "The remaining notes are on the crystal's structure and ground state.", "Without a U, the gap in r²SCAN of a compound with moments on an open d shell can be several times too narrow."]}, "run_times": {"this_property": ["r²SCAN single point (28 atoms, 36 k-points, spin-polarised, light settings): 25 s on 16 vCPUs (Intel Xeon).", "r²SCAN single point with exchange couplings (28 atoms, 75 k-points, spin-polarised): 32 min on 16 vCPUs (Intel Xeon).", "UppASD, classical Heisenberg Monte Carlo temperature scan with the model's ground state and spin waves (8 spins and 520 couplings per cell, supercells of some thousands of spins): 1.9 min on 2 vCPUs (AMD EPYC).", "Together these used 8.7 vCPU-hours."]}}